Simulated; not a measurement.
{"material": "amorphous SiO₂/largely crystalline HfO₂ with an oxide layer of 50% B and 50% Pa, at 3.6×10¹⁴ cations/cm²", "family": "thinner and thicker dipole layers between amorphous silica and largely crystalline hafnia", "design": {"dopant": "Pa", "codopant": "B", "share": 50, "cations": 4}, "added_cations_1e14_per_cm2": {"B": 1.81, "Pa": 1.81}, "method": "Learned potentials made this structure. NEP89 quenched the two films, and PET-MAD relaxed them, and then, with every mass set to 25 u, melted the middle of the stack at 5000 K, held it at 3200 K for 4.5 ps, cooled it to 1400 K in 9 ps and then to 100 K, and relaxed it. r²SCAN at 500 eV (PAW, Γ point, dipole correction) then relaxed it for up to 12 steps, towards 0.12 eV/Å. Atoms tagged 0 stayed where the potentials put them, and those tagged 2 moved as one body. The undoped stacks' and crystalline oxides' values were calculated beforehand in the DFT code, with the same PAW files. A threshold shift is the vacuum step of a blank, which is the same stack with a layer of HfO₂, less this stack's. The blank's layer has as many cations as this one. What HSE06 adds to the blank is taken from a blank with eight. No cell was tested for whether bonds still join the silica to the hafnia.", "check_against_measurements": "At this dose the method failed its check. With La, Al and Y, mean shifts from the blank were 0.165 V off, where predicting no shift gives 0.166, though the three came out in the measured order. From the stack with no layer, which wasn't the check's zero, they were 0.05 V off. The measured values were interpolated or scaled from other doses, and the other elements and quantities are unchecked at this one. No measured shift was compared for B. No measured shift was compared for Pa.", "limits": "There is no silicon channel, gate metal or fixed charge, and the layer was put at the interface by hand. The potentials have no explicit long-range electrostatics. PET-MAD's energies favour large dipoles more than r²SCAN's do, so it probably exaggerates differences between layers. The slab's free faces can set its gap. The melt's height is fixed by an assumed volume for each oxide, which the added thickness mostly repeats.", "note": "This is one small glass. Its step scatters from glass to glass by 0.6 to 1.2 V, depending on the layer, so only the mean of many is a prediction. A state's shares are as the DFT code divides it among the atoms, and another division would give other shares.", "zero_of_the_shifts": "The blank only adds HfO₂ to HfO₂, which should shift nothing, yet its vacuum step lies 0.21 ± 0.05 V from that of the stack with no layer, for an unknown cause. So the zero of these shifts is unsure by about that much, and those from the blank were mostly more negative than the measured ones.", "threshold_shift_of_all_cells_V": {"mean": -0.231, "standard_error": 0.065, "cells": 126, "mean_from_the_stack_with_no_layer": -0.014}, "r2SCAN": {"vacuum_step_hafnia_less_silica_eV": -3.41, "slab_gap_eV": 1.513, "highest_filled_state_shares": {"Si": 0.04, "O": 0.95, "Hf": 0.01, "B": 0.0, "Pa": 0.0}, "lowest_empty_state_shares": {"Si": 0.0, "O": 0.13, "Hf": 0.03, "B": 0.0, "Pa": 0.84}, "threshold_shift_V": 1.824, "largest_force_left_eV_per_angstrom": 0.099, "dopants": {"B": {"effective_coordination_number": 2.95, "oxygen_bond_angstrom": 1.364, "share_of_its_oxygens_on_Si": 0.33, "share_of_its_oxygens_on_Hf": 0.83}, "Pa": {"effective_coordination_number": 4.87, "oxygen_bond_angstrom": 2.148, "share_of_its_oxygens_on_Si": 0.25, "share_of_its_oxygens_on_Hf": 0.75}}, "Si_O_Si_bridges": 39, "oxygens_on_one_Si": 18, "O_O_bonds": 0}, "structure_from_the_learned_potentials": {"cell_angstrom": [10.5, 10.5, 28.0], "elements": "Si Si Si Si O Si O O O O O O O O Si O Si O O O O Si Si O Si O Si Si O Si O Si O O Si O O Si Si O Si O O O Si O Si O O O O O O O O Si O O O Si O O O O O O Si O O O Si O O O O Hf Hf Hf O O Hf O Hf O Hf O O Hf O O Hf Hf O O Hf Hf O O Hf Hf O O O O Hf O O Hf O Hf O O Hf O O O O O O O Hf O O O O Hf Hf O O O O O Hf Hf O O O O O O O O Hf Hf O B O O O O O O O B Pa Pa", "tags": "101101010100101010011001100100000010100100011100110111110010110101011110122222222111122111122121111111221112212121212212111211212211122212122222111111111111", "positions_angstrom": [[6.98, 7.125, 14.738], [0.029, 0.477, 6.303], [6.073, 9.712, 11.383], [2.145, 2.225, 10.084], [0.359, 4.674, 5.664], [0.562, 4.353, 11.528], [9.82, 3.483, 7.686], [9.25, 1.702, 12.244], [0.684, 6.24, 7.874], [6.749, 0.499, 12.015], [0.181, 1.954, 5.652], [3.672, 9.9, 7.955], [9.618, 7.572, 10.124], [10.15, 7.222, 5.675], [4.761, 3.71, 9.613], [7.643, 7.976, 5.753], [10.222, 6.297, 9.266], [6.54, 6.491, 7.551], [8.519, 3.264, 5.383], [5.3, 10.229, 10.04], [9.74, 4.635, 12.517], [5.299, 6.483, 8.563], [2.772, 0.63, 7.354], [6.933, 6.312, 16.198], [8.689, 8.627, 10.95], [7.267, 3.893, 7.605], [9.726, 9.904, 8.824], [2.409, 5.33, 13.773], [4.418, 3.445, 8.055], [9.18, 8.419, 6.18], [9.658, 9.838, 5.504], [4.358, 3.107, 6.484], [4.987, 6.878, 5.472], [2.139, 1.494, 8.582], [9.408, 1.33, 13.774], [1.559, 10.446, 6.512], [1.713, 9.379, 12.378], [0.732, 6.16, 6.244], [6.57, 6.749, 5.963], [5.152, 7.936, 9.178], [3.713, 6.039, 6.135], [9.44, 8.628, 7.799], [3.912, 6.239, 7.739], [5.804, 2.769, 10.338], [4.244, 9.252, 9.312], [1.854, 4.452, 12.546], [8.556, 4.02, 8.56], [9.779, 0.637, 7.748], [4.859, 9.034, 12.275], [0.581, 5.516, 10.402], [2.232, 6.563, 5.742], [0.804, 2.977, 10.671], [5.291, 5.282, 9.671], [7.692, 6.248, 13.574], [8.462, 3.146, 9.882], [8.314, 4.74, 13.364], [7.074, 5.351, 5.312], [8.817, 5.601, 8.883], [8.574, 4.307, 14.963], [9.993, 3.36, 6.075], [7.944, 1.428, 14.508], [2.366, 0.909, 11.015], [3.708, 4.437, 5.787], [0.6, 9.852, 9.73], [3.584, 1.677, 6.395], [3.622, 4.676, 14.713], [7.146, 3.866, 5.981], [3.286, 3.364, 10.247], [2.943, 8.902, 10.195], [8.591, 9.952, 9.952], [1.819, 9.883, 10.837], [5.812, 2.971, 5.75], [3.923, 2.312, 18.001], [0.705, 6.649, 22.635], [7.708, 6.649, 22.628], [4.208, 0.03, 21.157], [5.957, 2.695, 22.258], [7.707, 0.032, 21.159], [5.957, 4.165, 20.865], [9.46, 6.694, 20.672], [9.456, 2.694, 22.264], [3.621, 1.454, 14.816], [2.505, 6.666, 18.54], [8.0, 5.302, 18.8], [7.65, 4.434, 17.019], [5.959, 6.693, 20.672], [9.458, 4.166, 20.874], [7.465, 2.298, 11.385], [2.692, 6.355, 16.593], [5.26, 10.178, 14.724], [7.38, 10.382, 15.563], [7.708, 5.28, 21.155], [7.703, 3.842, 22.685], [0.795, 7.716, 17.961], [0.708, 5.282, 21.16], [0.856, 7.255, 15.834], [6.183, 9.907, 17.217], [7.523, 0.31, 19.152], [3.911, 3.053, 15.984], [5.746, 1.186, 18.268], [5.472, 4.313, 16.581], [9.781, 6.006, 16.682], [2.454, 1.446, 20.675], [2.456, 9.418, 20.874], [9.404, 6.796, 18.493], [1.078, 5.448, 14.777], [3.541, 4.947, 18.885], [0.705, 0.032, 21.16], [5.959, 1.442, 20.675], [6.023, 8.648, 18.724], [2.454, 6.696, 20.677], [1.93, 3.418, 16.571], [4.207, 5.281, 21.156], [2.852, 6.809, 13.38], [4.209, 6.647, 22.63], [4.64, 7.349, 17.994], [9.456, 9.417, 20.869], [4.208, 3.84, 22.683], [10.494, 2.312, 14.53], [5.958, 9.414, 20.868], [4.724, 6.162, 16.229], [0.625, 1.723, 18.682], [9.472, 3.343, 17.257], [0.707, 1.4, 22.635], [8.838, 0.36, 16.882], [9.012, 1.585, 18.328], [2.457, 2.694, 22.26], [9.44, 8.837, 12.341], [7.706, 9.091, 22.685], [0.704, 9.092, 22.686], [2.293, 8.71, 15.377], [0.892, 5.268, 19.047], [10.498, 3.885, 15.621], [2.456, 7.945, 22.262], [4.208, 9.089, 22.684], [0.708, 3.842, 22.688], [5.553, 1.584, 16.11], [7.708, 1.4, 22.634], [4.554, 10.256, 19.111], [4.206, 1.398, 22.629], [2.457, 4.167, 20.871], [9.457, 1.445, 20.678], [5.958, 7.943, 22.258], [9.456, 7.944, 22.258], [9.885, 10.302, 14.151], [9.896, 9.047, 13.602], [7.898, 8.037, 18.552], [7.241, 3.784, 12.687], [7.633, 8.573, 14.857], [5.306, 7.26, 14.651], [7.2, 2.669, 18.053], [7.108, 8.428, 11.233], [10.308, 8.022, 14.404], [4.79, 0.839, 15.165], [3.402, 8.889, 13.691], [2.066, 3.177, 18.72]]}, "structure_after_r2SCAN": {"cell_angstrom": [10.5, 10.5, 28.0], "elements": "Si Si Si Si O Si O O O O O O O O Si O Si O O O O Si Si O Si O Si Si O Si O Si O O Si O O Si Si O Si O O O Si O Si O O O O O O O O Si O O O Si O O O O O O Si O O O Si O O O O Hf Hf Hf O O Hf O Hf O Hf O O Hf O O Hf Hf O O Hf Hf O O Hf Hf O O O O Hf O O Hf O Hf O O Hf O O O O O O O Hf O O O O Hf Hf O O O O O Hf Hf O O O O O O O O Hf Hf O B O O O O O O O B Pa Pa", "tags": "101101010100101010011001100100000010100100011100110111110010110101011110122222222111122111122121111111221112212121212212111211212211122212122222111111111111", "positions_angstrom": [[7.012, 7.024, 14.632], [0.029, 0.477, 6.303], [6.066, 9.68, 11.37], [2.155, 2.228, 10.06], [0.359, 4.674, 5.664], [0.567, 4.327, 11.447], [9.82, 3.483, 7.686], [9.241, 1.627, 12.162], [0.684, 6.24, 7.874], [6.73, 0.458, 12.034], [0.181, 1.954, 5.652], [3.672, 9.9, 7.955], [9.622, 7.571, 10.096], [10.15, 7.222, 5.675], [4.756, 3.718, 9.602], [7.643, 7.976, 5.753], [10.222, 6.297, 9.238], [6.54, 6.491, 7.551], [8.519, 3.264, 5.383], [5.304, 10.22, 10.034], [9.765, 4.553, 12.468], [5.299, 6.483, 8.563], [2.772, 0.63, 7.354], [6.949, 6.184, 16.075], [8.684, 8.604, 10.919], [7.267, 3.893, 7.605], [9.726, 9.904, 8.824], [2.43, 5.273, 13.671], [4.418, 3.445, 8.055], [9.18, 8.419, 6.18], [9.658, 9.838, 5.504], [4.358, 3.107, 6.484], [4.987, 6.878, 5.472], [2.139, 1.494, 8.582], [9.36, 1.327, 13.701], [1.559, 10.446, 6.512], [1.742, 9.415, 12.4], [0.732, 6.16, 6.244], [6.57, 6.749, 5.963], [5.133, 7.926, 9.201], [3.713, 6.039, 6.135], [9.44, 8.628, 7.799], [3.912, 6.239, 7.739], [5.787, 2.741, 10.312], [4.233, 9.246, 9.308], [1.887, 4.435, 12.429], [8.556, 4.02, 8.56], [9.779, 0.637, 7.748], [4.835, 8.993, 12.236], [0.582, 5.528, 10.38], [2.232, 6.563, 5.742], [0.788, 2.959, 10.598], [5.299, 5.28, 9.675], [7.727, 6.173, 13.46], [8.463, 3.154, 9.888], [8.333, 4.663, 13.273], [7.074, 5.351, 5.312], [8.817, 5.601, 8.883], [8.604, 4.236, 14.872], [9.993, 3.36, 6.075], [7.94, 1.508, 14.494], [2.371, 0.931, 11.018], [3.708, 4.437, 5.787], [0.581, 9.864, 9.762], [3.584, 1.677, 6.395], [3.659, 4.57, 14.549], [7.146, 3.866, 5.981], [3.287, 3.37, 10.249], [2.93, 8.925, 10.199], [8.577, 9.947, 9.95], [1.812, 9.911, 10.84], [5.812, 2.971, 5.75], [3.953, 2.25, 17.849], [0.733, 6.549, 22.476], [7.737, 6.549, 22.469], [4.236, -0.07, 20.998], [5.986, 2.594, 22.099], [7.736, -0.068, 21.0], [5.986, 4.065, 20.706], [9.488, 6.594, 20.513], [9.485, 2.594, 22.105], [3.689, 1.287, 14.662], [2.608, 6.592, 18.398], [8.041, 5.206, 18.652], [7.654, 4.314, 16.883], [5.987, 6.593, 20.513], [9.486, 4.065, 20.715], [7.438, 2.253, 11.318], [2.73, 6.173, 16.486], [5.408, 10.094, 14.603], [7.54, 10.301, 15.402], [7.736, 5.18, 20.996], [7.732, 3.742, 22.526], [0.868, 7.604, 17.859], [0.736, 5.182, 21.001], [0.949, 7.167, 15.724], [6.279, 9.836, 17.046], [7.549, 0.21, 19.008], [3.929, 2.936, 15.796], [5.786, 1.101, 18.086], [5.471, 4.203, 16.435], [9.846, 5.942, 16.538], [2.482, 1.345, 20.516], [2.485, 9.318, 20.715], [9.44, 6.699, 18.336], [1.104, 5.348, 14.676], [3.656, 4.89, 18.806], [0.734, -0.068, 21.002], [5.988, 1.342, 20.516], [6.074, 8.584, 18.541], [2.482, 6.596, 20.518], [1.978, 3.306, 16.449], [4.236, 5.181, 20.997], [2.829, 6.796, 13.429], [4.238, 6.547, 22.471], [4.663, 7.286, 17.827], [9.485, 9.316, 20.71], [4.237, 3.74, 22.524], [10.537, 2.217, 14.43], [5.987, 9.314, 20.709], [4.747, 6.05, 16.068], [0.657, 1.649, 18.568], [9.496, 3.264, 17.141], [0.735, 1.3, 22.476], [8.935, 0.281, 16.79], [9.055, 1.511, 18.211], [2.486, 2.594, 22.102], [9.463, 8.763, 12.307], [7.734, 8.991, 22.526], [0.733, 8.992, 22.527], [2.428, 8.632, 15.404], [0.967, 5.116, 18.895], [10.526, 3.799, 15.51], [2.484, 7.844, 22.103], [4.236, 8.989, 22.525], [0.736, 3.742, 22.529], [5.582, 1.522, 15.984], [7.736, 1.299, 22.475], [4.602, 10.17, 18.948], [4.235, 1.298, 22.47], [2.486, 4.067, 20.712], [9.485, 1.345, 20.519], [5.986, 7.843, 22.099], [9.485, 7.843, 22.099], [9.604, 10.242, 14.141], [9.845, 8.997, 13.573], [7.939, 7.942, 18.407], [7.232, 3.718, 12.634], [7.704, 8.437, 14.794], [5.348, 7.177, 14.533], [7.227, 2.571, 17.937], [7.108, 8.405, 11.237], [10.392, 8.054, 14.384], [4.897, 0.738, 15.029], [3.43, 8.881, 13.665], [2.128, 3.064, 18.582]]}, "run_times": ["melt and quench of 2 cells with the learned potential PET-MAD, 64 runs (156 atoms): 2,902 to 4,770 s each on 4 vCPUs (AMD EPYC).", "r²SCAN relaxation, 127 runs (156 atoms): 248 to 3,036 s each on 16 vCPUs (AMD EPYC, Intel Xeon).", "HSE06 single point, 4 runs (156 atoms): 382 to 562 s each on 16 vCPUs (AMD EPYC)."]}